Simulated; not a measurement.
{"formula": "LaRh3BAs", "space_group": "Cmcm", "property": "plasma frequency and Fermi velocity", "method": {"name": "r²SCAN", "program": "The DFT code and BoltzTraP2 26.3.1", "known_error": "In our tests on 28 metals, its plasma frequencies missed the measured ones by 13% in the median and were mostly too high, most of all in the magnets Fe and FeSn, at 1.7 and 2.6 times the measured."}, "notes": ["BoltzTraP2 interpolated the bands from 453 irreducible k-points. The sums over the Fermi surface are at 300 K, without spin–orbit coupling. The plasma frequency is Drude's, unscreened. All electrons are taken to have one mean free path λ, which isn't calculated. Correlations that make electrons heavier are left out."], "values": {"plasma_frequency_eV": 2.39, "rms_fermi_velocity_1e5_m_per_s": 3.11, "resistivity_times_mean_free_path_1e-16_ohm_m2": 28.6, "lowest_plasma_frequency_eV": 2.31, "highest_plasma_frequency_eV": 2.44, "resistivity_times_mean_free_path_along_best_axis_1e-16_ohm_m2": 25.0, "resistivity_times_mean_free_path_along_worst_axis_1e-16_ohm_m2": 33.2}, "structure": {"cell": {"a": 5.73, "b": 12.192, "c": 5.819}, "sites": [["La", "4c", 0, 0.2414, 0.25], ["Rh", "4c", 0, 0.6877, 0.25], ["Rh", "8e", 0.2514, 0, 0], ["B", "4c", 0, 0.519, 0.25], ["As", "4c", 0, 0.8827, 0.25]], "relaxed_in": "r²SCAN", "starting_structure": "a calculated one from the Alexandria database"}, "ground_state": {"method": "r²SCAN", "program": "dft", "energy_above_hull_meV_per_atom": 70, "magnetic_order": "none"}, "notes_on_the_results": {"notes": ["The plasma frequency is 2.44 eV along a, 2.43 along b and 2.31 along c, with a root mean square of 2.39. On their own k-mesh, these sums have 0.38 states per eV and atom at the Fermi level.", "The resistivity times λ is 25.0 × 10⁻¹⁶ Ω m² along a, 28.9 along c and 33.2 along b, with a harmonic mean of 28.6."]}, "run_times": {"this_property": ["r²SCAN single point with band energies, 5 runs (12 atoms, 300 k-points): from 10 s (bands at 72 k-points) to 34 s (bands at 453 k-points) on 16 vCPUs, summing to 95 s.", "BoltzTraP2, band interpolation and Boltzmann transport, 3 runs (12 atoms, 5 bands): from 3 s (453 irreducible k-points) to 4 s (207 irreducible k-points) on 4 vCPUs, summing to 11 s.", "Together these used 26 vCPU-minutes."]}}